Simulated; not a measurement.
{"formula": "Mg3In4Bi5", "space_group": "C2/m", "property": "relaxed structure and formation energy", "method": {"name": "r²SCAN+rVV10", "program": "dft"}, "notes": ["A learned potential took the relaxation's first steps, and DFT finished it. No distortion of lower symmetry was looked for, except any that an order of spins or orbitals brings, so the crystal may be unstable against one.", "The values with spin–orbit coupling rest on a further run, with no atom moved. All the others leave it out.", "The hull is built from a list of measured and predicted phases of these elements, in the same method. Most of those were relaxed by a learned potential and then loosely by DFT, which in a few left the potential's cell as it was.", "Without spin–orbit coupling, which lowers free atoms of Tl, Pb, Bi and Po, the cohesive energy is too high.", "The states at the Fermi level are averaged over about 0.1 eV.", "A label such as Mg1 counts that element's sites, in the structure's order.", "The formation energy is relative to hcp Mg, fcc In and rhombohedral Bi.", "Our list of phases has no other structure of this formula, so none was compared."], "structure": {"cell": {"a": 17.728, "b": 5.547, "c": 7.424, "beta": 110}, "sites": [["Mg", "2a", 0, 0, 0], ["Mg", "4i", 0.2357, 0, 0.6246], ["In", "4i", 0.3388, 0, 0.0683], ["In", "4i", 0.4011, 0, 0.5432], ["Bi", "2b", 0, 0.5, 0], ["Bi", "4i", 0.0764, 0, 0.68], ["Bi", "4i", 0.1923, 0, 0.2004]], "relaxed_in": "r²SCAN+rVV10", "before_relaxation": {"source": "a calculated one from the Alexandria database", "space_group": "P-1", "cell": {"a": 5.649, "b": 7.541, "c": 9.264, "alpha": 70.58, "beta": 73.51, "gamma": 88.24}, "sites": [["Mg", "1a", 0, 0, 0], ["Mg", "2i", 0.2107, 0.6289, 0.5315], ["In", "2i", 0.2824, 0.0708, 0.3284], ["In", "2i", 0.3699, 0.5486, 0.1979], ["Bi", "1d", 0.5, 0, 0], ["Bi", "2i", 0.1172, 0.6801, 0.8544], ["Bi", "2i", 0.2258, 0.205, 0.622]]}}, "values": {"formation_energy_eV_per_atom": -0.036, "energy_above_hull_meV_per_atom": 113, "cohesive_energy_eV_per_atom": 2.43, "band_gap_eV": 0.0, "states_at_fermi_level_per_eV_per_atom": 0.34, "unenhanced_sommerfeld_coefficient_mJ_per_K2_per_mol_of_atoms": 0.81, "density_g_per_cm3": 7.63, "volume_Å3_per_atom": 28.59, "magnetic_order": "none", "formation_energy_with_spin_orbit_eV_per_atom": -0.036, "band_gap_with_spin_orbit_eV": 0.0, "states_at_fermi_level_with_spin_orbit_per_eV_per_atom": 0.38, "dimensions_of_bonding": 3, "is_polar": false, "nearest_neighbours_Å": {"Mg–Bi": 2.77, "In–Bi": 3.07, "Mg–In": 3.17}, "neighbours": {"Mg1": "6 Bi (2 at 2.77, 2 at 3.11 and 2 at 3.22 Å, the nearest two 180° apart) [octahedron, uneven bonds, angles 72 to 108°]", "Mg2": "4 Bi (1 at 2.98, 1 at 2.99 and 2 at 3.14 Å), 4 In (1 at 3.17, 1 at 3.19 and 2 at 3.61 Å) and 2 Mg at 3.47 Å", "In1": "6 Bi (2 at 3.07, 2 at 3.35 and 2 at 3.39 Å), 1 Mg at 3.17 Å and 1 In at 3.31 Å", "In2": "3 Mg (1 at 3.19 and 2 at 3.61 Å), 3 Bi (1 at 3.24 and 2 at 3.32 Å) and 1 In at 3.31 Å", "Bi1": "2 Mg at 2.77 Å (180° apart) and 4 In (2 at 3.07 and 2 at 3.24 Å)", "Bi2": "2 Mg at 2.99 and 3.11 Å, 1 Bi at 3.09 Å and 4 In (2 at 3.32 and 2 at 3.39 Å)", "Bi3": "4 Mg (1 at 2.98, 2 at 3.14 and 1 at 3.22 Å) and 3 In (1 at 3.07 and 2 at 3.35 Å)"}, "lowest_mixture_of_other_formulas": [{"formula": "InBi", "space_group": "F-43m", "share_of_atoms": 0.5, "formation_energy_eV_per_atom": -0.04, "structure_is_from": "the Materials Project"}, {"formula": "Mg3Bi2", "space_group": "P-3m1", "share_of_atoms": 0.417, "formation_energy_eV_per_atom": -0.31, "structure_is_from": "the Materials Project"}, {"formula": "In", "share_of_atoms": 0.083}], "energy_above_that_mixture_meV_per_atom": 113}, "notes_on_the_results": {"notes": ["The crystal's relaxation began in space group P-1 with 12 atoms in the primitive cell, and ended within 0.03 Å of the higher symmetry of space group C2/m.", "The InBi in the mixture lies 13 meV per atom below a measured form, which is in space group P4/nmm (COD 9008957).", "No moments survive from a start with parallel spins."], "on_the_method": {"known_error": "On compounds with a large volume per atom in our tests, it missed measured formation enthalpies by 0.06 eV per atom and volumes by 1.7% on average. Its competing phases and elements may have used any of our builds. Put on one zero, their energies agreed within 0.13 meV per atom in nine of ten, but about one magnetic run in fifty ended in another state."}}, "run_times": {"relaxation_and_ground_state": ["The learned potential PET-MAD, first guess at the structure, which DFT may not use (12 atoms): 22 s on 4 vCPUs (AMD EPYC).", "r²SCAN+rVV10 single point, 3 runs (12 atoms): from 9 s (36 k-points, spin-polarised) to 22 s (112 k-points, spin-polarised, light settings) on 16 vCPUs (Intel Xeon), summing to 46 s.", "r²SCAN+rVV10 relaxation, 3 runs (12 atoms): from 40 s (128 k-points, 5 steps) to 1.7 min (280 k-points, 9 steps) on 16 vCPUs (Intel Xeon), summing to 3.0 min.", "r²SCAN+rVV10 single point with band energies (12 atoms, 144 k-points, bands at 370 k-points): 47 s on 16 vCPUs (Intel Xeon).", "r²SCAN+rVV10 single point with density of states (12 atoms, 72 k-points, 576-point k-mesh for the density of states): 31 s on 16 vCPUs (Intel Xeon).", "r²SCAN+rVV10+SOC single point with density of states (12 atoms, 72 k-points, 576-point k-mesh for the density of states): 1.8 min on 16 vCPUs (Intel Xeon).", "Together these used 1.9 vCPU-hours."]}}